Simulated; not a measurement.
{"formula": "CaPd2P2", "space_group": "I4/mmm", "property": "core-level shift in X-ray photoemission", "of": {"line": "P 2p", "reference": "CoP, in space group 62"}, "method": {"name": "r²SCAN without spin–orbit coupling, with a core electron lifted to the Fermi level on one atom in a supercell of 40 atoms, and the valence electrons relaxed (ΔSCF). Our own script subtracts the reference crystal's result", "program": "VASP 6.6.1", "known_error": "In our tests on 43 lines of metals it missed the measured shifts by 0.3 eV on average, and Pd's and Pt's in intermetallics were about 0.6 too high."}, "notes": ["A positive shift is a higher binding energy than the reference's. The initial-state part is from the level's depth in the ground state, and the screening part is positive where the hole is screened less well than in the reference. Satellites, vibrations and surfaces are left out.", "The level's depth is from the crystal's own cell, and the screening part from two runs of the supercell with the same settings, with the hole and without. There the hole's atom is a species of its own, and the others may have softer PAW files.", "The reference was calculated at its measured structure."], "caution": "The crystal's structure or ground state is in some doubt; see the notes after the results.", "structure": {"cell": {"a": 4.143, "c": 9.705}, "sites": [["Ca", "2a", 0, 0, 0], ["Pd", "4d", 0, 0.5, 0.25], ["P", "4e", 0, 0, 0.3884]], "relaxed_in": "r²SCAN", "starting_structure": "a calculated one from the Materials Project"}, "values": {"binding_energy_from_the_fermi_level_eV": 129.15, "binding_energy_shift_eV": -0.35, "initial_state_part_eV": -0.33, "screening_part_eV": -0.02, "counted_from": "the Fermi level", "reference_counted_from": "the Fermi level"}, "ground_state": {"method": "r²SCAN", "program": "our DFT code", "energy_above_hull_meV_per_atom": 0, "magnetic_order": "none"}, "notes_on_the_results": {"notes": ["The remaining notes are on the crystal's structure and ground state.", "Learned potentials relaxed some other structures of this formula and put them higher, and DFT didn't calculate them, so one may still be lower."]}, "run_times": {"this_property": ["VASP, r²SCAN ground state with its core levels, 2 runs: 57 s (5 atoms, 1,125 k-points) and 2.0 min (8 atoms, 924 k-points) on 16 vCPUs (AMD EPYC).", "VASP, r²SCAN ΔSCF core-level binding energy from a ground state and a core-hole run, 2 runs: 3.9 min (40 atoms, 32 k-points) and 20 min (64 atoms, 3×3×3 k-mesh) on 16 vCPUs.", "Together these used 7.2 vCPU-hours.", "Its runs, timed or not, include those on its reference."]}}